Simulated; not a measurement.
{"formula": "Au5Ge2", "space_group": "C2/c", "property": "Bader charges", "method": {"name": "r²SCAN, with Bader's analysis of the density", "program": "our DFT code", "known_error": "In our tests on over 100 crystals, our DFT code's and VASP's mean charges of an element differed by 0.01 e in the median, and by about 0.3 e at most, in perchlorates, where our DFT code's match a calculation with all the electrons."}, "notes": ["Sites are numbered by element in the order of the structure's list, and are given only where an element's atoms differ by 0.05 e or more.", "A Bader charge is not an oxidation state: in a salt it's usually smaller, and in an alloy it also counts how the atoms share the space.", "Our own script averages the atoms' charges, and gives any maximum of the density on a bond between two like atoms of a non-metal or metalloid to those atoms.", "Electrons between the atoms, as in an electride, count as an atom's unless the density has a maximum there.", "The values leave out spin–orbit coupling."], "values": {"mean_charges_e": {"Au": -0.24, "Ge": 0.59}, "charges_of_unlike_sites_e": {"Au1": -0.3, "Au2": -0.22, "Au3": -0.23}, "mean_basin_volumes_Å3": {"Au": 20.4, "Ge": 15.5}}, "structure": {"cell": {"a": 15.905, "b": 5.94, "c": 5.724, "beta": 100.12}, "sites": [["Au", "4e", 0, 0.1659, 0.25], ["Au", "8f", 0.0964, 0.494, 0.5525], ["Au", "8f", 0.2437, 0.0407, 0.6274], ["Ge", "8f", 0.1159, 0.1286, 0.8339]], "relaxed_in": "r²SCAN", "starting_structure": "a calculated one from the Alexandria database"}, "ground_state": {"method": "r²SCAN", "program": "our DFT code", "energy_above_hull_meV_per_atom": 82, "magnetic_order": "none"}, "run_times": {"this_property": ["Our DFT code, r²SCAN single point with Bader charges (14 atoms, 405 k-points): 18 s on 16 vCPUs (AMD EPYC)."]}}